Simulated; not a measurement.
{"formula": "Pd3Ag2Au4", "space_group": "C2/m", "property": "orbital make-up of the electronic states", "method": {"name": "r²SCAN, with Löwdin's projections of the states", "program": "our DFT code", "known_error": "In our tests on 61 crystals, our DFT code and VASP agreed within 0.05 eV on a centre and 1 point on a share nine times in ten, but another choice of orbitals often changes a share by 10 to 60% of itself, and typically moves a centre by 0.1 eV, or by 0.3 for an early metal's d and 0.7 for a metal's p."}, "notes": ["Our DFT code projects the states on free atoms' orbitals, made orthogonal by Löwdin's method, and our own script averages over energy, so counts and shares are approximate.", "A shell's centre is the mean energy of the middle 80% of its filled states, over all its element's atoms, and its marks are the means around their 10% and 90% points. Its count includes its share of the bonds, so a formally empty shell has one too.", "Energies are from the Fermi level, and states are counted down to −12 eV. A shell may have gaps between its marks, so its centre is a mean and needn't be a level. Weight in a distant band can pull a mark far out, and the centre too.", "Densities of states are of both spins, and are converged to about 5%, except beside narrow peaks and in dips. Those at the Fermi level are averaged over about 0.1 eV, so beside a steep edge they take in its tail.", "These states are calculated without spin–orbit coupling, which would split Au 5d."], "caution": "Some of these results are doubtful; see the notes after them.", "values": {"filled_shells": {"Pd 4d": {"electrons_per_atom": 9.5, "centre_eV": -2.1, "lower_mark_eV": -4.8, "upper_mark_eV": -0.8}, "Ag 4d": {"electrons_per_atom": 9.8, "centre_eV": -4.4, "lower_mark_eV": -5.9, "upper_mark_eV": -2.4}, "Au 5d": {"electrons_per_atom": 9.8, "centre_eV": -4.12, "lower_mark_eV": -5.9, "upper_mark_eV": -1.8}}, "states_at_the_fermi_level_per_eV_per_atom": 0.29, "mean_states_per_eV_per_atom_in_ranges_from_the_fermi_level": {"−1.5 to 0 eV": 1.13, "−0.3 to 0 eV": 0.31, "0 to 0.3 eV": 0.29, "0 to 1.5 eV": 0.27}, "shares_at_the_fermi_level_percent": {"Pd 4d": 40, "Au 5d": 12, "Ag 4d": 3, "the rest": 45}, "states_at_the_fermi_level_per_eV_per_atom_of_its_element": {"Pd 4d": 0.35, "Ag 4d": 0.041, "Au 5d": 0.078}}, "structure": {"cell": {"a": 9.001, "b": 4.063, "c": 8.557, "beta": 108.21}, "sites": [["Pd", "2a", 0, 0, 0], ["Pd", "4i", 0.3354, 0, 0.4451], ["Ag", "4i", 0.3305, 0, 0.7744], ["Au", "4i", 0.0044, 0, 0.3362], ["Au", "4i", 0.3347, 0, 0.1111]], "relaxed_in": "r²SCAN", "starting_structure": "a calculated one from the Alexandria database"}, "ground_state": {"method": "r²SCAN", "program": "our DFT code", "energy_above_hull_meV_per_atom": 3, "magnetic_order": "none"}, "notes_on_the_results": {"notes": ["Within 1.5 eV of the Fermi level the density of states, per eV and atom and averaged over about 0.1 eV, is highest (2.13) at −1.00 eV. Within 1.5 eV of the Fermi level it is lowest (0.25) at +1.25 eV.", "The rest of the states lies in shells that aren't named, such as most elements' outer s, or in no orbital, as between the atoms. At the Fermi level it is so large that the named shells are a poor description. Most metals' empty p shells aren't projected on, so their neighbours' counts and shares take in part of that weight."]}, "run_times": {"this_property": ["Our DFT code, r²SCAN single point with density of states (9 atoms, 500 k-points, 2,592-point k-mesh for the density of states): 49 s on 16 vCPUs (AMD EPYC)."]}}